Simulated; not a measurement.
{"formula": "CaZnOS", "space_group": "P6_3mc", "property": "relaxed structure and ground state", "method": {"name": "BLYP", "program": "dft", "in_general": "The crystal is relaxed with density functional theory in a plane-wave PAW code, using BLYP, a GGA functional, with spin. DFT starts from a learned potential's guess (PET-MAD or PET-OMat) where that lies near the starting structure, and from the starting structure too where the guess goes far. A few collinear magnetic orders are tried wherever a moment survives, and the relaxation keeps the starting symmetry unless such an order lowers it. All this is at 0 K, for perfectly ordered crystals, without zero-point energy, spin–orbit coupling, a Hubbard U or long-range dispersion forces."}, "values": {"volume_Å3_per_atom": 18.47, "density_g_per_cm3": 3.45, "formation_energy_eV_per_atom": -1.991, "band_gap_eV": 2.54, "least_direct_gap_eV": 2.54, "magnetic_order": "none"}, "structure": {"cell": {"a": 3.817, "c": 11.711}, "sites": [["Ca", "2b", "1/3", "2/3", 0], ["Zn", "2a", 0, 0, 0.2268], ["O", "2a", 0, 0, 0.0607], ["S", "2b", "1/3", "2/3", 0.3097]], "relaxed_in": "BLYP", "starting_structure": "a calculated one from the Materials Project", "before_relaxation": {"space_group": "P6_3mc", "cell": {"a": 3.779, "c": 11.515}, "sites": [["Ca", "2b", "1/3", "2/3", 0], ["Zn", "2a", 0, 0, 0.2287], ["O", "2a", 0, 0, 0.0609], ["S", "2b", "1/3", "2/3", 0.3107]]}}, "notes_on_the_results": {"notes": ["Relaxed CaZnOS: space group P6_3mc, 8 atoms in the primitive cell, 18.47 Å³ per atom, 3.45 g/cm³", "Neighbours: Ca has 3 O at 2.32 Å and 3 S at 3.13 Å [CaO₃S₃ octahedron, angles 75 to 111°; 1 more S at 3.63 Å]. Zn has 1 O at 1.94 Å and 3 S at 2.41 Å [ZnOS₃ tetrahedron, angles 105 to 114°]. O has 1 Zn at 1.94 Å and 3 Ca at 2.32 Å. S has 3 Zn at 2.41 Å and 3 Ca at 3.13 Å. The shortest Ca–Zn distance is 3.45 Å, Ca–Ca 3.82 Å and Zn–Zn 3.82 Å.", "Formation energy: −1.991 eV per atom, from fcc Ca (space group Fm-3m), hcp Zn (space group P6_3/mmc), O₂ molecules and orthorhombic S₈ (space group Fddd).", "Magnetism: no moments survive from a start with parallel spins.", "Band gap (BLYP): 2.54 eV, direct, at Γ."]}, "run_times": {"this_calculation": ["BLYP single point, 2 runs (8 atoms): 8 s (72 k-points, spin-polarised) and 8 s (400 k-points) on 4 vCPUs.", "BLYP relaxation (8 atoms, 72 k-points, 6 steps): 16 s on 4 vCPUs (Intel Xeon).", "BLYP single point with band energies, 2 runs (8 atoms, 72 k-points): 4 s (bands at 3 k-points) and 7 s (bands at 63 k-points) on 4 vCPUs.", "Together these used 2.9 vCPU-minutes."]}}